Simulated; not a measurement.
{"formula": "TlCdScF6", "space_group": "Imma", "property": "orbital make-up of the electronic states", "method": {"name": "r²SCAN, with Löwdin's projections of the states", "program": "our DFT code", "known_error": "In our tests on 61 crystals, our DFT code and VASP agreed within 0.05 eV on a centre and 1 point on a share nine times in ten, but another choice of orbitals often changes a share by 10 to 60% of itself, and typically moves a centre by 0.1 eV, or by 0.3 for an early metal's d and 0.7 for a metal's p."}, "notes": ["Our DFT code projects the states on free atoms' orbitals, made orthogonal by Löwdin's method, and our own script averages over energy, so counts and shares are approximate.", "A shell's centre is the mean energy of the middle 80% of its filled states, over all its element's atoms, and its marks are the means around their 10% and 90% points. Its count includes its share of the bonds, so a formally empty shell has one too.", "What a shell has below the lowest energy that is counted, as in the 2s bands of N, O and F, is left out, so its count can be short.", "In our tests against measurement (in arXiv:1505.05245 and arXiv:2007.11150), r²SCAN put the d states of Zn and Cd 1.6 to 3.2 eV too high.", "Energies are from the valence-band top, and states are counted down to −12 eV, or −17 for Tl 6s and Cd 4d. A shell may have gaps between its marks, so its centre is a mean and needn't be a level. Weight in a distant band can pull a mark far out, and the centre too.", "The shares of the highest filled and the lowest empty state are means over any states that are degenerate with them. Those within 0.3 eV can differ, since a flatter band nearby can outweigh that state.", "The rest of the states lies in shells that aren't named, such as most elements' outer s, or in no orbital, as between the atoms. Most metals' empty p shells aren't projected on, so their neighbours' counts and shares take in part of that weight.", "The d shell of Sc is wide enough to take in part of the neighbours' states, so its weight in the filled states can be too high.", "These states are calculated without spin–orbit coupling, which would split Tl 6p.", "The remaining notes are on the crystal's structure and ground state.", "The gap of a halide in r²SCAN is typically 25 to 35% too narrow, by our tests.", "With spin–orbit coupling a gap in r²SCAN is usually too narrow, so it needn't be nearer the real one than the gap without."], "structure": {"cell": {"a": 7.609, "b": 7.831, "c": 11.23}, "sites": [["Tl", "4e", 0, 0.25, 0.5697], ["Cd", "4c", 0.25, 0.25, 0.25], ["Sc", "4a", 0, 0, 0], ["F", "4e", 0, 0.25, 0.348], ["F", "4e", 0, 0.25, 0.9541], ["F", "16j", 0.1907, 0.0441, 0.1191]], "relaxed_in": "r²SCAN", "starting_structure": "a calculated one from the Alexandria database"}, "values": {"filled_shells": {"Tl 6s": {"electrons_per_atom": 1.9, "centre_eV": -1.81, "lower_mark_eV": -3.3, "upper_mark_eV": -0.2}, "Tl 6p": {"electrons_per_atom": 0.3, "centre_eV": -1.72, "lower_mark_eV": -3.4, "upper_mark_eV": -0.3}, "Cd 4d": {"electrons_per_atom": 9.9, "centre_eV": -4.56, "lower_mark_eV": -5.2, "upper_mark_eV": -1.7}, "Sc 3d": {"electrons_per_atom": 1.0, "centre_eV": -2.59, "lower_mark_eV": -3.8, "upper_mark_eV": -1.4}, "F 2p": {"electrons_per_atom": 5.7, "centre_eV": -1.8, "lower_mark_eV": -3.5, "upper_mark_eV": -0.7}}, "shares_within_0.3_eV_of_the_valence_band_top_percent": {"F 2p": 68, "Cd 4d": 16, "Tl 6s": 13, "Tl 6p": 2, "the rest": 1}, "shares_within_0.3_eV_of_the_conduction_band_bottom_percent": {"Tl 6p": 79, "F 2p": 5, "Sc 3d": 1, "the rest": 14}, "shares_of_the_highest_filled_state_percent": {"F 2p": 77, "Cd 4d": 21, "Tl 6p": 1, "the rest": 1}, "shares_of_the_lowest_empty_state_percent": {"Tl 6p": 75, "F 2p": 5, "Sc 3d": 1, "the rest": 18}}, "ground_state": {"method": "r²SCAN", "program": "our DFT code", "energy_above_hull_meV_per_atom": 56, "magnetic_order": "none"}, "run_times": {"this_property": ["Our DFT code, r²SCAN single point with density of states (18 atoms, 5×5×5 k-mesh, 10×10×10 k-mesh for the density of states): 51 s on 16 vCPUs (Intel Xeon)."]}}